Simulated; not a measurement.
{"formula": "TlGaPaCl6", "space_group": "P-31c", "property": "magnetic ground state among collinear orders", "method": {"name": "r²SCAN+rVV10", "program": "dft", "known_error": "On compounds of Ce, Yb and the actinides in our tests, it told rightly whether a magnet has a net moment or is an antiferromagnet in 29 of 41, and gave moments to 30 of 43 that have no magnetic order. Its competing phases and elements may have used any of our builds. Put on one zero, their energies agreed within 0.13 meV per atom in nine of ten, but about one magnetic run in fifty ended in another state."}, "notes": ["The moments are spins alone, and a site's is that within a sphere whose radius is about 0.4 of its atom's shortest bond.", "The values with spin–orbit coupling rest on a further run, with no atom moved and the spins started along c. All the others leave it out.", "Few compounds of Pa have been made, so a missing competing phase is likelier than usual.", "A partly filled 5f shell has several states in r²SCAN, and a calculation can end in one that is up to 0.1 eV per atom above the lowest, with another gap and another ranking of the magnetic orders.", "The moments on protactinium are the spins alone, without the orbital moment, which opposes the spin and is usually as large or larger. The real moments on protactinium, and their order, may be quite different, or they may vanish.", "This is the lowest state found from 12 collinear starts.", "r²SCAN puts the filled 5f levels of protactinium too high and the empty ones too low, so the real gap may be much wider than r²SCAN's, as it was by 1.5 to 2 eV in our tests of three dioxides.", "With spin–orbit coupling a gap in r²SCAN+rVV10 is usually too narrow, so it needn't be nearer the real one than the gap without."], "caution": "Some of these results are doubtful; see the notes after them.", "structure": {"cell": {"a": 7.475, "c": 12.251}, "sites": [["Tl", "2b", 0, 0, 0], ["Ga", "2c", "1/3", "2/3", 0.25], ["Pa", "2d", "2/3", "1/3", 0.25], ["Cl", "12i", 0.0317, 0.3815, 0.6285]], "relaxed_in": "r²SCAN+rVV10", "starting_structure": "a calculated one from the Alexandria database"}, "values": {"magnetic_order": "ferromagnetic", "kind_of_order_is_decided_in_this_method": false, "net_moment_μB_per_formula_unit": 1.0, "magnetisation_T": 0.039, "site_moments_μB": {"Pa": 0.93}, "with_spin_orbit": {"sizes_of_spin_moments_μB": {"Pa": 0.85}, "net_spin_moment_μB_per_formula_unit": 0.93}, "without_it_on_the_same_k_points": {"sizes_of_spin_moments_μB": {"Pa": 0.93}, "net_spin_moment_μB_per_formula_unit": 1.0}}, "ground_state": {"method": "r²SCAN+rVV10", "program": "dft", "energy_above_hull_meV_per_atom": 78}, "notes_on_the_results": {"notes": ["The magnetic order is undecided, since the lowest states are too close to rank with confidence. One of them has opposed spins and no net moment, and the values are for another. The spins lie 7.5 Å or more apart and hardly couple, so they would be paramagnetic at all but the lowest temperatures."]}}